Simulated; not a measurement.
{"formula": "CdBeTe2", "space_group": "I-42d", "property": "phonon spectrum", "method": {"name": "harmonic phonons by finite displacements in r²SCAN+rVV10", "program": "The DFT code for the forces and phonopy 4.13 for the interpolation, with our own scripts for the force constants and sums", "known_error": "In our tests of r²SCAN on insulators without moments, the highest optical frequency at Γ, without any longitudinal shift, was typically 1.3% from the measured one (91 crystals) and the entropy at 298 K 1.2% (62), with nine in ten within about 6 and 4%, but one soft polar mode was 30% too low."}, "notes": ["The force constants are from frozen waves at 4 distinct wavevectors, on a superlattice that is at least 12 Å across.", "The LO–TO splitting is from Born charges and ε∞ found by perturbation theory with r²SCAN.", "The sums over the modes are given whether or not the crystal survives to each temperature, and leave out anharmonicity and thermal expansion.", "An instability between the calculated wavevectors could be missed, as could a weak one to a uniform strain.", "The Debye temperature is that of a Debye spectrum with the same mean frequency, and can lie far from the usual one, which rests on the sound waves.", "The dispersion's lines are in the reciprocal axes of the conventional cell, and run from Γ up to the wave that doubles the primitive cell. A point with * is interpolated, which is least sure for the lowest branches, and can make a real mode imaginary. At ζ = 0 the longitudinal modes have their shift for that direction.", "Wavevectors q are in the reciprocal axes of the conventional cell.", "The values leave out spin–orbit coupling.", "The remaining notes are on the crystal's structure and ground state.", "The gap in r²SCAN+rVV10 is typically 20 to 30% too narrow, by our tests.", "With spin–orbit coupling a gap in r²SCAN+rVV10 is usually too narrow, so it needn't be nearer the real one than the gap without."], "values": {"has_imaginary_modes": false, "highest_frequency_cm-1": 457, "optical_frequencies_at_gamma_cm-1": [48, 48, 68, 74, 94, 94, 132, 132, 145, 149, 149, 152, 154, 154, 158, 398, 398, 416, 434, 434, 456], "frequencies_at_zone_boundary_cm-1": {"q = (0, 0, 1)": [39, 39, 50, 50, 55, 55, 82, 82, 102, 102, 145, 145, 152, 152, 152, 152, 152, 152, 390, 390, 448, 448, 457, 457], "q = (1/2, 1/2, 0)": [40, 40, 42, 42, 54, 54, 84, 84, 116, 116, 139, 139, 150, 150, 153, 153, 158, 158, 412, 412, 428, 428, 452, 452], "q = (1/2, 0, 1/2)": [42, 44, 52, 58, 63, 71, 84, 92, 104, 107, 120, 137, 138, 139, 159, 163, 164, 164, 394, 416, 421, 430, 438, 454]}, "dispersion_cm-1": {"(ζ, 0, 0)": {"ζ = 0": [0, 0, 0, 48, 49, 68, 74, 94, 97, 132, 132, 145, 149, 152, 154, 154, 158, 159, 398, 400, 416, 434, 453, 456], "ζ = 1/4*": [27, 31, 46, 51, 52, 68, 75, 93, 94, 124, 130, 139, 143, 145, 159, 160, 161, 163, 397, 407, 415, 433, 448, 453], "ζ = 1/2*": [40, 49, 49, 56, 69, 74, 78, 92, 96, 114, 124, 131, 138, 140, 160, 161, 165, 165, 394, 415, 424, 427, 439, 454], "ζ = 3/4*": [43, 48, 50, 54, 59, 61, 80, 86, 107, 109, 129, 135, 143, 145, 156, 158, 161, 162, 392, 401, 437, 439, 449, 457], "ζ = 1": [39, 39, 50, 50, 55, 55, 82, 82, 102, 102, 145, 145, 152, 152, 152, 152, 152, 152, 390, 390, 448, 448, 457, 457]}, "(ζ, ζ, 0)": {"ζ = 0": [0, 0, 0, 48, 49, 68, 74, 94, 97, 132, 132, 145, 149, 152, 154, 154, 158, 159, 398, 400, 416, 434, 453, 456], "ζ = 1/8*": [18, 22, 35, 49, 52, 67, 75, 94, 95, 127, 131, 142, 147, 150, 152, 154, 162, 164, 399, 402, 416, 435, 451, 452], "ζ = 1/4*": [33, 41, 44, 50, 63, 66, 77, 86, 94, 123, 132, 136, 146, 148, 154, 155, 164, 164, 400, 409, 418, 437, 447, 447], "ζ = 3/8*": [41, 41, 47, 48, 53, 60, 77, 90, 100, 127, 129, 138, 147, 148, 155, 157, 159, 161, 405, 418, 420, 435, 447, 450], "ζ = 1/2": [40, 40, 42, 42, 54, 54, 84, 84, 116, 116, 139, 139, 150, 150, 153, 153, 158, 158, 412, 412, 428, 428, 452, 452]}, "(0, 0, ζ)": {"ζ = 0": [0, 0, 0, 48, 48, 68, 78, 94, 94, 132, 132, 145, 149, 149, 154, 154, 158, 158, 398, 398, 434, 434, 443, 456], "ζ = 1/4*": [15, 15, 24, 48, 48, 66, 77, 93, 93, 133, 133, 141, 150, 150, 154, 154, 158, 159, 396, 396, 438, 438, 443, 455], "ζ = 1/2*": [27, 27, 45, 48, 48, 62, 77, 88, 88, 131, 137, 138, 150, 150, 153, 153, 156, 158, 393, 393, 444, 447, 447, 453], "ζ = 3/4*": [37, 37, 49, 49, 54, 58, 84, 84, 85, 118, 141, 143, 151, 151, 153, 153, 153, 156, 391, 391, 446, 450, 454, 454], "ζ = 1": [39, 39, 50, 50, 55, 55, 82, 82, 102, 102, 145, 145, 152, 152, 152, 152, 152, 152, 390, 390, 448, 448, 457, 457]}}, "density_of_states": {"bin_width_cm-1": 25, "percent_of_modes": [0, 13, 12, 10, 7, 16, 17, 0, 0, 0, 0, 0, 0, 0, 0, 3, 7, 10, 4]}, "mean_frequency_cm-1": 185, "mean_frequency_by_element_cm-1": {"Cd": 99, "Be": 415, "Te": 114}, "debye_temperature_of_the_mean_frequency_K": 355, "widest_gap_cm-1": 225, "branch_groups": [{"branches": 18, "range_cm-1": [0, 165], "kinetic_energy_percent": {"Te": 65, "Cd": 33}}, {"branches": 6, "range_cm-1": [390, 457], "kinetic_energy_percent": {"Be": 96}}], "zero_point_energy_meV_per_atom": 34.4, "vibrational_free_energy_meV_per_atom": {"50 K": 33, "100 K": 28, "200 K": 5, "298 K": -28, "600 K": -172, "1000 K": -420}, "vibrational_entropy_J_per_K_mol_atoms": {"50 K": 6.4, "100 K": 15.3, "200 K": 28.0, "298 K": 36.7, "600 K": 53.2, "1000 K": 65.7}, "isochoric_heat_capacity_J_per_K_mol_atoms": {"50 K": 9.7, "100 K": 15.8, "200 K": 20.7, "298 K": 22.7, "600 K": 24.3, "1000 K": 24.7}, "isochoric_specific_heat_at_298_K_J_per_g_K": 0.241, "mean_on_site_force_constant_N_per_m": {"Cd": 82, "Be": 94, "Te": 124}, "rms_displacement_along_one_axis_at_298_K_Å": {"Cd": 0.127, "Be": 0.114, "Te": 0.102}, "rms_displacement_along_one_axis_at_0_K_Å": {"Cd": 0.046, "Be": 0.072, "Te": 0.039}, "rms_displacement_by_axis_at_298_K_Å": {"Cd": {"c": 0.135, "perpendicular to c": 0.123}, "Be": {"c": 0.113, "perpendicular to c": 0.115}, "Te": {"c": 0.105, "perpendicular to c": 0.101}}}, "structure": {"cell": {"a": 6.141, "c": 11.774}, "sites": [["Cd", "4a", 0, 0, 0], ["Be", "4b", 0, 0, 0.5], ["Te", "8d", 0.3002, 0.25, 0.125]], "relaxed_in": "r²SCAN+rVV10", "starting_structure": "a calculated one from the Alexandria database"}, "ground_state": {"method": "r²SCAN+rVV10", "program": "dft", "energy_above_hull_meV_per_atom": 18, "magnetic_order": "none"}, "notes_on_the_results": {"notes": ["The optical frequencies at Γ are without the shift of the longitudinal modes, which takes none above the highest.", "The zone's boundary is listed only where a wave doubles the cell. The softest mode there has 52% of its kinetic energy on Cd and 48% on Te, and moves the atoms mostly perpendicular to c. Cd moves furthest."]}, "run_times": {"this_property": ["r²SCAN+rVV10 single point (8 atoms, 128 k-points): 17 s on 4 vCPUs (AMD EPYC).", "r²SCAN+rVV10 single point, 31 runs: from 11 s (8 atoms, 128 k-points) to 30 s (16 atoms, 64 k-points) on 16 vCPUs, summing to 11 min.", "r²SCAN DFPT permittivity and Born charges with their ground state (8 atoms, 75 k-points, further k-points of its own for the field's response): 21 s on 16 vCPUs (AMD EPYC).", "phonopy, phonon spectrum and thermal properties from given force constants (8 atoms): 2 s on 4 vCPUs (AMD EPYC).", "phonopy, phonon density of states from given force constants (8 atoms): 1 s on 4 vCPUs (AMD EPYC).", "phonopy, phonon dispersion from given force constants (8 atoms): 1 s on 4 vCPUs (AMD EPYC).", "Together these used 3.0 vCPU-hours."]}}